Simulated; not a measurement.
{"formula": "Sr3O2(PO4)", "space_group": "Cmc2_1", "property": "refractive index and optical absorption", "method": {"name": "r²SCAN by independent particles, moved to HSE06's gap, without excitons, local fields, phonons or spin–orbit coupling", "program": "dft", "known_error": "We have no test on magnets, and in our tests on 54 other crystals with direct gaps over 1.2 eV, it missed the refractive index measured below the gap by 3% on average."}, "notes": ["The onsets share the error of HSE06's gap. We have no test on such magnets, and in our tests on 44 magnetic insulators of 3d metals HSE06 missed the measured gap by 0.7 eV on average.", "The remaining notes are on the crystal's structure and ground state.", "Where the moments lie on non-metals, the gap in r²SCAN can be far narrower than a hybrid functional's.", "r²SCAN can choose the wrong magnetic order, or give one to a crystal that really has none."], "caution": "Some of these results are doubtful; see the notes after them.", "values": {"refractive_index_at_long_wavelengths": 1.84, "electronic_permittivity": 3.38, "refractive_index_at_589_nm": 2.12, "refractive_index_at_589_nm_by_polarisation": {"along a": 1.69, "along b": 1.67, "along c": 2.8}, "birefringence_at_long_wavelengths": 0.512, "birefringence_at_589_nm": 1.136, "abbe_number": null, "onset_of_direct_absorption_at_1_per_μm_eV": 2.52, "onset_above_band_gap_eV": 0.0, "onset_of_direct_absorption_at_10_per_μm_eV": 2.54, "direct_absorption_at_589_nm_per_μm": 0, "efficiency_of_an_ideal_solar_cell_0.5_μm_thick_by_direct_absorption_percent": 11.6}, "structure": {"cell": {"a": 9.858, "b": 12.393, "c": 5.258}, "sites": [["Sr", "4a", 0, 0.1047, 0], ["Sr", "8b", 0.1942, 0.3881, 0.0348], ["P", "4a", 0, 0.3037, 0.5776], ["O", "4a", 0, 0.2958, 0.284], ["O", "4a", 0, 0.4223, 0.6714], ["O", "8b", 0.1276, 0.2471, 0.688], ["O", "8b", 0.1633, 0.0084, 0.2691]], "relaxed_in": "r²SCAN", "starting_structure": "a calculated one from the Alexandria database"}, "ground_state": {"method": "r²SCAN", "program": "dft", "energy_above_hull_meV_per_atom": 101, "magnetic_order": "antiferromagnetic"}, "notes_on_the_results": {"notes": ["Every transition is moved up by 0.99 eV, which makes the least direct gap 2.52 eV, as in HSE06. That is also its band gap.", "The transition across r²SCAN's least direct gap is forbidden or nearly so: its Kane energy 2|p|²/m is under 0.01 eV. The first transition at that point whose mean Kane energy is 1 eV or more lies 0.05 eV higher. But absorption is strong just above that gap, so the transition across the least direct gap doesn't describe the edge.", "Some polarisation reaches 1 per μm at 2.52 eV, and at 4.00 eV all of them do, a spread of 1.48 eV. By axis, it is first reached at 2.83 eV along a, 3.64 eV along b and 2.52 eV along c. In between, the strongest absorption falls back to 0.89 per μm, at 3.78 eV.", "Up to 10 eV, the mean ε₂, smoothed by 0.1 eV, has a peak of 6.4 at 2.6 eV.", "The mean index rises by 1.8805 from 656 to 486 nm, for an Abbe number of 0.6, which doesn't count, since the crystal absorbs at or near those wavelengths.", "Sunlight (AM1.5G) offers 6.0 mA/cm² above the band gap of 2.52 eV, of which a film 500 nm thick on a mirror, with no reflection at its front, absorbs 5.7. With only the radiative loss of a perfect absorber with that gap, a film's efficiency would be 11.6%.", "In a magnet one shift for all transitions is crude, and those within an ion's own shell, which colour many such crystals, are missing. Its magnetic order, with its orbitals, has less symmetry than the given structure, and so adds to any difference between polarisations. Domains, or warmth, would average that part out. Local fields, which are strong in a molecule or a molecular ion, would lower the index most along its bonds, and can halve the birefringence.", "The order of its spins splits polarisations that the given structure makes alike, so the spread of the onsets is unsure, and the birefringence may owe something to that order.", "The remaining notes are on the crystal's structure and ground state.", "In its magnetic order, a distortion strains the crystal by up to 0.4% and shifts atoms by up to 0.08 Å, which is averaged out in the structure that is given."]}, "run_times": {"this_property": ["HSE06 single point with band energies (40 atoms, 16 k-points, bands at 3 k-points, spin-polarised): 76 s on 32 vCPUs (AMD EPYC).", "r²SCAN single point with independent-particle optics (40 atoms, 4×4×4 k-mesh, 333 bands, k·p interpolation between the k-points, spin-polarised): 4.1 min on 16 vCPUs (AMD EPYC).", "r²SCAN single point with independent-particle optics (40 atoms, 4×4×4 k-mesh, 1 k-point for the optics, 119 empty bands, spin-polarised): 2.1 min on 16 vCPUs (AMD EPYC).", "Together these used 2.3 vCPU-hours."]}}